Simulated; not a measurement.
{"formula": "MnFeV4O12", "space_group": "C2", "property": "vacancy", "of": {"defect": "V vacancy", "charge": 0}, "method": {"name": "r²SCAN+U (U = 1.7 eV on Mn, 2.5 eV on Fe and 1 eV on V) supercell, relaxed in a fixed cell", "program": "dft", "known_error": ""}, "notes": ["Only the neutral defect was calculated, though in a crystal with a gap a charged one may cost less.", "An element's sites are numbered in the order in which the structure lists them.", "The remaining notes are on the crystal's structure and ground state.", "In our tests on oxides, the gap in r²SCAN with a U missed measured ones by 0.5 eV on average, and was about as often too wide as too narrow.", "r²SCAN+U can choose the wrong magnetic order, or give one to a crystal that really has none."], "caution": "Some of these results are doubtful; see the notes after them.", "values": {"formation_energy_with_its_atom_put_in_its_element_eV": null, "element_as": null, "change_of_net_moment_muB": null}, "structure": {"cell": {"a": 10.046, "b": 9.096, "c": 5.819, "beta": 110.56}, "sites": [["Mn", "2a", 0, -0.0004, 0], ["Fe", "2b", 0, 0.8239, 0.5], ["V", "4c", 0.2008, 0.5004, 0.4911], ["V", "4c", 0.2025, 0.3221, 0.9941], ["O", "4c", 0.1189, 0.8346, 0.8891], ["O", "4c", 0.1198, 0.9904, 0.399], ["O", "4c", 0.1374, 0.4165, 0.1986], ["O", "4c", 0.1404, 0.4039, 0.6992], ["O", "4c", 0.1437, 0.6714, 0.4689], ["O", "4c", 0.1508, 0.1493, 0.9745]], "relaxed_in": "r²SCAN+U (U = 1.7 eV on Mn, 2.5 eV on Fe and 1 eV on V)", "starting_structure": "a calculated one from the Materials Project"}, "ground_state": {"method": "r²SCAN+U", "program": "dft", "energy_above_hull_meV_per_atom": 8, "magnetic_order": "ferromagnetic"}, "notes_on_the_results": {"notes": ["Those differ slightly, which adds to the error of any difference between the runs, and can by itself fail a check.", "Its energy isn't settled. With the atom put back, the supercell doesn't return to the crystal's state, but stays 0.63 eV above it. It changes how the orbitals are filled over 5.4 Å away, so the supercell has left the crystal's state. In a supercell of 72 atoms that repeats every 10.0 Å, the calculation gave 7.98 eV for the vacancy on V2, against V's fitted energy. Relaxed again without the vacancy, the supercell stays 0.63 eV above the undistorted crystal, so the vacancy is set against the undistorted one, with only 0.05 eV taken off for that. The cell's net moment changed by +3.00 μB. A lone vacancy's energy in this crystal may be very different, so nothing here counts as a value. A learned potential (PET-OMat) gave DFT its first guess. Ten further starting structures for DFT, on one of the sites, had a new bond or two between the vacancy's anions, or one anion moved into the empty site. Those gave no clearly lower form."]}, "run_times": {"this_property": ["The learned potential PET-OMat, relaxations of a supercell with a vacancy (71 atoms, 2 defect positions): 3.7 min on 16 vCPUs (AMD EPYC).", "r²SCAN+U relaxation in a fixed cell, 14 runs (6 k-points, spin-polarised): from 96 s (71 atoms, 7 steps) to 8.9 min (72 atoms, 21 steps) on 16 vCPUs, summing to 80 min.", "r²SCAN+U single point, 2 runs (spin-polarised): 15 s (18 atoms, 108 k-points) and 94 s (71 atoms, 3×3×3 k-mesh) on 16 vCPUs (AMD EPYC).", "r²SCAN+U single point (18 atoms, 24 k-points, spin-polarised): 22 s on 4 vCPUs (Intel Xeon).", "r²SCAN+U single point (71 atoms, 6 k-points, spin-polarised): 29 min on 16 vCPUs (AMD EPYC).", "r²SCAN+U single point (72 atoms, 3×3×3 k-mesh, spin-polarised): 68 min on 32 vCPUs (Intel Xeon).", "r²SCAN+U single point, with its SCF unconverged (72 atoms, 3×3×3 k-mesh, spin-polarised): 28 min on 16 vCPUs (AMD EPYC).", "Together these used 74 vCPU-hours.", "Its runs, timed or not, include those on the perfect crystal, but not any shared ones behind its element's energy."]}}